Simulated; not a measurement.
{"formula": "NaBrO3", "space_group": "P2_13", "property": "sound speeds, the Debye temperature, and rough estimates of the thermal conductivity", "method": {"name": "Christoffel's equation for sound, starting from the crystal as relaxed in r²SCAN+D4", "program": "dft", "run_in": "r²SCAN+D4", "by_quantity": ["Debye temperature, longitudinal speed of sound, transverse speed of sound: r²SCAN+D4, from the elastic constants"], "in_general": "The elastic constants, from strained cells in the ground state's own method, give the speeds and the Debye temperature. Cahill's model gives the conductivity of a glass, and Slack's formula a rough one for the crystal, with no scattering calculated and the anharmonicity guessed from Poisson's ratio. In our test on 51 measured crystals, with r²SCAN's elastic constants, Slack's was typically off by a factor of 2.6, either way. The ground state's own program gives the stresses. Our own scripts fit the elastic constants to them, and apply the published formulas."}, "structure": {"cell": {"a": 6.633}, "sites": [["Na", "4a", 0.0775, 0.0775, 0.0775], ["Br", "4a", 0.4033, 0.4033, 0.4033], ["O", "12b", 0.0057, 0.2156, 0.401]], "relaxed_in": "r²SCAN+D4", "starting_structure": "a measured one from the Crystallography Open Database"}, "values": {"longitudinal_sound_speed_of_a_polycrystal_in_km/s": 4.22, "shear_sound_speed_of_a_polycrystal_in_km/s": 2.4, "Debye_mean_of_the_sound_speeds_in_km/s": 2.66, "highest_sound_speed_in_any_direction_in_km/s": 4.41, "lowest_sound_speed_in_any_direction_in_km/s": 2.25, "acoustic_impedance_of_a_polycrystal_in_MRayl": 14.5, "Debye_temperature_from_the_elastic_constants_in_K": 324, "least_lattice_thermal_conductivity_at_300_K_by_Cahill's_model_in_W/(m_K)": 0.78, "lattice_thermal_conductivity_at_300_K_by_Slack's_formula_in_W/(m_K)": 1.5}, "notes_on_the_results": {"notes": ["Sound, from the elastic constants by the DFT code's r²SCAN+D4: in a polycrystal 4.22 km/s lengthwise and 2.40 in shear, from a bulk modulus of 34.7 GPa, a shear modulus of 19.8 GPa and a density of 3.43 g/cm³. Its acoustic impedance is 14.5 MRayl.", "The three waves' speeds in km/s are 4.41, 2.25 and 2.25 along a. Over all directions they range from 2.25 to 4.41.", "Debye temperature: 324 K, from a mean speed of 2.66 km/s, which is over the single crystal's directions and weights the slowest waves most.", "Cahill's model gives 0.78 W/(m K) at 300 K for the conductivity that its lattice would have as a glass, which is roughly the least that it could have.", "Slack's formula gives 1.5 W/(m K) at 300 K, for 20 atoms in the primitive cell and a Grüneisen parameter of 1.55, which is only guessed from Poisson's ratio, 0.26. No scattering of phonons was calculated.", "A scan of these strained cells with the program dftd4 found no sharp step in D4."]}, "run_times": {"this_calculation": ["r²SCAN+D4 relaxation in a fixed cell for the elastic constants, 2 runs (20 atoms, 54 k-points): 30 s (6 steps) and 42 s (7 steps) on 16 vCPUs (AMD EPYC).", "r²SCAN+D4 relaxation in a fixed cell for the elastic constants (20 atoms, 54 k-points, 1 step): 9 s on 4 vCPUs (AMD EPYC).", "dftd4, D4 dispersion coefficients under strain (20 atoms): 1 s on 4 vCPUs (AMD EPYC).", "Together these used 20 vCPU-minutes."]}}